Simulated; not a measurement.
{"formula": "KNaPrNbO5", "space_group": "P4/nmm", "property": "refractive index and optical absorption", "method": {"name": "r²SCAN by independent particles, moved to HSE06's gap, without excitons, local fields, phonons or spin–orbit coupling", "program": "our DFT code"}, "notes": ["The 4f electrons of Pr are held in the core, so every transition from or to them is missing, and the real crystal can absorb light below these onsets.", "The onsets share the error of HSE06's gap. In our tests on 35 oxides of early transition metals to which it gave over 4 eV, HSE06's gap was always wider than the measured one, mostly an edge of absorption, by 1.0 eV on average.", "The remaining notes are on the crystal's structure and ground state.", "Pr is calculated as trivalent, with its 4f electrons held in the core, so their moment and levels are left out. Its PAW file is pslibrary's, regenerated with an added f projector that was set by agreement with VASP.", "Pr's filled 4f level can really lie above the anions' bands, and narrow the gap greatly.", "The gap in r²SCAN is usually too narrow, unless a real 4f level lies inside it."], "structure": {"origin_choice": 2, "cell": {"a": 5.766, "c": 8.26}, "sites": [["K", "2a", 0.75, 0.25, 0], ["Na", "2c", 0.25, 0.25, 0.2411], ["Pr", "2b", 0.75, 0.25, 0.5], ["Nb", "2c", 0.25, 0.25, 0.7454], ["O", "2c", 0.25, 0.25, 0.9675], ["O", "8j", 0.0207, 0.0207, 0.6745]], "relaxed_in": "r²SCAN", "starting_structure": "a calculated one from the Materials Project"}, "values": {"refractive_index_at_long_wavelengths": 1.87, "electronic_permittivity": 3.49, "refractive_index_at_589_nm": 1.9, "refractive_index_at_589_nm_by_polarisation": {"across c": 1.91, "along c": 1.89}, "birefringence_at_long_wavelengths": 0.011, "birefringence_at_589_nm": 0.014, "abbe_number": 37, "onset_of_direct_absorption_at_1_per_μm_eV": 5.68, "onset_above_band_gap_eV": 0.87, "onset_of_direct_absorption_at_10_per_μm_eV": 5.8, "direct_absorption_at_589_nm_per_μm": 0, "efficiency_of_an_ideal_solar_cell_0.5_μm_thick_by_direct_absorption_percent": 0.0}, "ground_state": {"method": "r²SCAN", "program": "our DFT code", "energy_above_hull_meV_per_atom": 0, "magnetic_order_without_4f_moments": "none"}, "notes_on_the_results": {"notes": ["Every transition is moved up by 1.03 eV, which makes the least direct gap 4.81 eV, as in HSE06. That is also its band gap.", "The transition across r²SCAN's least direct gap, at Z, is forbidden or nearly so: its Kane energy 2|p|²/m is under 0.01 eV. The first transition at that point whose mean Kane energy is 1 eV or more lies 1.24 eV higher.", "Direct absorption that is under 1 per μm, but can still matter in a thick piece, begins at the least direct gap of 4.81 eV.", "Some polarisation reaches 1 per μm at 5.65 eV, and at 5.86 eV all of them do, a spread of 0.21 eV. By axis, it is first reached at 5.65 eV across c and 5.86 eV along c.", "Up to 12 eV, the mean ε₂, smoothed, has peaks of 2.8 at 6.2 eV, 4.2 at 7.4 eV and 6.6 at 9.1 eV."], "on_the_method": {"known_error": "We have no test with 4f electrons held in the core, and in our tests on 54 other crystals with direct gaps over 1.2 eV, it missed the refractive index measured below the gap by 3% on average."}}, "run_times": {"this_property": ["Our DFT code, HSE06 single point (18 atoms, 32 k-points): 19 s on 16 vCPUs (AMD EPYC).", "Our DFT code, r²SCAN single point with independent-particle optics, 2 runs (18 atoms, 64 k-points): 23 s (1 k-point for the optics, 53 empty bands) and 5.2 min (78 empty bands) on 4 vCPUs (AMD EPYC).", "Together these used 27 vCPU-minutes."]}}